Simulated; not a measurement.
{"material": "amorphous Si₅₂La₂₅Zr₂₃ oxynitride with 12% N", "nominal_atomic_percent": {"La": 9.03, "N": 7.67, "O": 56.22, "Si": 18.78, "Zr": 8.31}, "how_its_cells_were_made": "The learned potential PET-MAD-S 1.6 cooled 6 melts of about 98 atoms (starting temperature 3900 to 4400 K) at 86 to 98 K/ps, with its pressure corrected to DFT's, to 45% of their starting temperature, and then to 300 K in a few ps. VASP, in r²SCAN+rVV10 without spin, then relaxed each glass's atoms and volume at 0 K. Springs kept the hot anions from pairing. So fast a quench leaves more disorder than a real glass has, and the composition may really crystallise or unmix.", "cell": "Number 1 of 6. One cell's values scatter about the glass's.", "atoms_in_the_cell": {"La": 9, "N": 7, "O": 55, "Si": 18, "Zr": 8}, "structure": {"method": "A learned potential's quench, last relaxed in r²SCAN+rVV10 by our DFT code.", "cubic_cell_side_angstrom": 10.953, "positions_angstrom": {"La": [[7.41, 7.37, 0.06], [2.18, 5.63, 3.46], [0.33, 4.59, 6.73], [3.45, 6.51, 10.52], [5.06, 3.9, 8.13], [0.57, 0.89, 1.06], [9.51, 4.72, 2.8], [7.91, 1.93, 6.58], [2.4, 9.49, 8.98]], "N": [[9.7, 8.4, 0.56], [8.15, 8.27, 5.89], [1.47, 3.58, 4.74], [10.34, 1.11, 9.76], [7.57, 5.37, 1.48], [5.59, 0.54, 3.43], [8.38, 8.23, 8.81]], "O": [[3.97, 7.16, 4.27], [3.01, 7.81, 1.9], [3.62, 1.71, 1.86], [1.33, 0.34, 7.65], [8.82, 10.74, 1.9], [3.8, 10.56, 7.17], [2.89, 4.99, 1.28], [6.12, 7.73, 7.49], [3.48, 7.41, 8.23], [5.63, 1.68, 7.53], [9.51, 5.87, 9.78], [8.87, 8.41, 3.27], [6.42, 3.67, 5.98], [5.38, 4.0, 1.92], [8.19, 5.9, 7.45], [9.59, 0.44, 7.34], [2.05, 8.84, 6.45], [7.95, 2.88, 2.75], [0.73, 0.89, 4.7], [1.97, 2.37, 10.74], [7.05, 4.93, 9.64], [4.75, 10.76, 9.4], [0.12, 9.68, 2.44], [9.11, 3.6, 8.42], [5.24, 6.63, 1.88], [5.08, 8.32, 10.52], [4.99, 5.73, 6.31], [3.36, 1.87, 8.64], [8.97, 3.08, 0.08], [0.47, 6.54, 2.27], [0.86, 3.17, 8.41], [4.14, 4.02, 4.53], [9.48, 6.13, 4.64], [7.81, 1.55, 9.16], [10.87, 2.57, 2.76], [6.33, 5.44, 3.99], [10.76, 8.37, 5.2], [1.55, 6.37, 5.63], [3.09, 4.28, 9.59], [5.38, 8.92, 2.94], [10.71, 9.69, 8.88], [1.35, 7.5, 10.33], [7.23, 10.41, 7.34], [1.69, 10.01, 0.23], [3.39, 10.03, 4.29], [7.05, 9.98, 10.55], [3.0, 3.94, 6.9], [6.38, 1.48, 1.24], [4.71, 10.49, 0.96], [9.92, 2.94, 5.26], [7.86, 0.04, 4.88], [5.3, 3.2, 10.45], [0.19, 7.18, 7.62], [5.72, 9.48, 5.42], [3.29, 1.66, 5.55]], "Si": [[0.89, 7.72, 6.23], [9.32, 7.73, 4.72], [4.37, 7.7, 2.8], [8.46, 5.07, 8.85], [0.26, 2.41, 4.36], [4.98, 10.07, 4.05], [9.18, 2.33, 9.63], [5.51, 4.7, 5.16], [9.53, 9.28, 2.04], [2.2, 2.91, 9.2], [4.98, 0.84, 1.88], [2.98, 3.23, 5.46], [7.72, 7.52, 7.41], [7.31, 9.78, 5.84], [6.16, 5.35, 2.38], [10.85, 0.32, 8.34], [5.43, 9.9, 10.6], [4.46, 0.76, 8.08]], "Zr": [[4.38, 7.63, 6.51], [7.01, 3.42, 0.6], [3.67, 3.32, 0.67], [10.35, 7.72, 9.5], [1.05, 8.27, 1.31], [7.61, 0.99, 2.96], [8.38, 10.37, 9.01], [2.23, 10.94, 5.69]]}}, "density": {"method": "The volume that VASP's r²SCAN+rVV10 gave after the learned potential's quench.", "known_error": "It was 4% from the measured density (root mean square) in 45 oxide glasses and dense films.", "g_per_cm3": 4.38}, "thermal_conductivity": {"method": "Calculated by the harmonic theory of Allen and Feldman, in r²SCAN+rVV10 without spin, by our plane-wave PAW DFT code. That relaxed the cell's atoms again at its volume, to 0.003 eV/Å, and found its force constants by perturbation theory, at 500 eV and Γ. They were interpolated to 4×4×4 wavevectors, with the long-ranged forces of the Born charges. A mode's diffusivity sums its couplings to the others by the heat flux, and we gave that sum's delta function a Gaussian's standard deviation of 1.3 meV, which is four spacings of the lower half of the modes. The modes have Bose–Einstein statistics, and the structure is frozen at every temperature. Anharmonicity, the long free paths of sound waves, any electrons' heat and a film's interfaces are left out.", "known_error": "It usually reads low, and it failed its check on films. For about 55 bulk oxide glasses at room temperature, it gave a median 0.8 of the measured value, and 0.65 to 1.1 for eight in ten. About a quarter of those were measured as diffusivities, which we multiplied by our own heat capacities. For 19 oxide and nitride films the median was 0.8 too, but that range was 0.5 to 1.6, and it predicted the changes between one laboratory's films no better than assuming none. In–Zn and In–Ga–Zn oxides read 0.45 to 0.75, and no oxide of Hf or Zr could be checked. Other temperatures are nearly unchecked, and the cold values can be much lower still, as Si₃N₄'s was at 100 K.", "at_300_k_w_per_m_k": 0.729, "along_x_y_and_z_at_300_k_w_per_m_k": [0.681, 0.751, 0.755], "by_temperature_w_per_m_k": {"100 K": 0.375, "150 K": 0.512, "200 K": 0.608, "250 K": 0.678, "300 K": 0.729, "400 K": 0.798, "500 K": 0.84, "600 K": 0.867}}, "dielectric_response": {"method": "Perturbation theory in r²SCAN+rVV10 by our DFT code, on a shifted 2×2×2 mesh, with the ions' part from the harmonic modes at Γ. One soft mode can dominate that part in a cell.", "known_error": "These weren't themselves checked against measurements. In 356 oxide cells both constants were a median 2% above those of a method in VASP, whose static constant erred by about 25% against measured oxides. That one was 1.6 to 1.8 times too high for five of nine films with much La or Zr, and only 0.4 to 0.6 of the four highest measured constants, those of Nb₂O₅, SrTa₂O₆, LaLuO₃ and a bismuth borate.", "electronic_dielectric_constant": 3.57, "static_dielectric_constant": 13.3, "mean_born_charges_e": {"La": 4.1, "N": -2.51, "O": -2.13, "Si": 3.34, "Zr": 4.7}}, "run_times": ["r²SCAN+rVV10 relaxation, perturbation theory with a field and Allen–Feldman sums in our DFT code (97 atoms): 443 s on 16 vCPUs (AMD EPYC)."]}